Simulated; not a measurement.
{"formula": "Ba2MnNbO6", "space_group": "Pnma", "property": "relaxed structure and formation energy", "method": {"name": "r²SCAN+U (U = 1.7 eV on Mn)", "program": "dft", "known_error": "On oxides and halides with a U in our tests, it missed measured formation enthalpies by 0.03 eV per atom and volumes by 1% on average. Its competing phases and elements may have used any of our builds. Put on one zero, their energies agreed within 0.13 meV per atom in nine of ten, but about one magnetic run in fifty ended in another state."}, "notes": ["A learned potential took the relaxation's first steps, and DFT finished it. No distortion of lower symmetry was looked for, except any that an order of spins or orbitals brings, so the crystal may be unstable against one.", "The hull is built from a list of measured and predicted phases of these elements, in the same method. Most of those were relaxed by a learned potential and then loosely by DFT, which in a few left the potential's cell as it was.", "The energies of the metals with a U, and of O₂, F₂ and Cl₂, each have a shift that is fitted to measured formation enthalpies.", "A label such as O1 counts that element's sites, in the structure's order.", "The formation energy is relative to bcc Ba, Mn's fitted energy, bcc Nb and O₂'s fitted energy.", "The relaxed crystal is itself among the listed phases, one from the Materials Project.", "In our tests on oxides, the gap in r²SCAN with a U missed measured ones by 0.5 eV on average, and was about as often too wide as too narrow.", "r²SCAN+U can choose the wrong magnetic order, or give one to a crystal that really has none."], "caution": "Some of these results are doubtful; see the notes after them.", "structure": {"cell": {"a": 11.614, "b": 7.953, "c": 5.829}, "sites": [["Ba", "8d", 0.1251, 0.0005, 0.2364], ["Mn", "4c", 0.3738, 0.25, 0.237], ["Nb", "4c", 0.125, 0.25, 0.734], ["O", "4c", 0.0012, 0.25, 0.4817], ["O", "4c", 0.008, 0.25, 0.9663], ["O", "4c", 0.2465, 0.25, 0.9566], ["O", "4c", 0.2502, 0.25, 0.4709], ["O", "8d", 0.1258, 0.5029, 0.7299]], "relaxed_in": "r²SCAN+U (U = 1.7 eV on Mn)", "before_relaxation": {"source": "a calculated one from the Alexandria database", "space_group": "Pnma", "cell": {"a": 11.762, "b": 8.08, "c": 5.901}, "sites": [["Ba", "8d", 0.1253, 0.0004, 0.2389], ["Mn", "4c", 0.3741, 0.25, 0.2391], ["Nb", "4c", 0.1249, 0.25, 0.7361], ["O", "4c", 0.0014, 0.25, 0.4818], ["O", "4c", 0.007, 0.25, 0.9685], ["O", "4c", 0.2468, 0.25, 0.9598], ["O", "4c", 0.2501, 0.25, 0.4727], ["O", "8d", 0.1256, 0.5024, 0.7314]]}}, "values": {"formation_energy_eV_per_atom": -3.006, "energy_above_hull_meV_per_atom": 1, "band_gap_eV": 1.28, "gap_is_direct": false, "least_direct_gap_eV": 1.59, "density_g_per_cm3": 6.4, "volume_Å3_per_atom": 13.46, "magnetic_order": "antiferromagnetic", "kind_of_order_is_decided_in_this_method": true, "net_moment_μB_per_formula_unit": 0.0, "dimensions_of_bonding": 3, "is_polar": false, "nearest_neighbours_Å": {"Nb–O": 1.92, "Mn–O": 1.95, "Ba–O": 2.78}, "neighbours": {"Ba": "12 O at 2.78 to 2.97 Å [BaO₁₂ cuboctahedron]", "Mn": "6 O at 1.95 to 2.33 Å [MnO₆ octahedron, uneven bonds]", "Nb": "6 O at 1.92 to 2.11 Å [NbO₆ octahedron, uneven bonds]", "O1, O4 and O5": "1 Mn at 1.95 to 1.98 Å, 1 Nb at 2.01 to 2.11 Å (Mn–O–Nb 175 to 178°) and 4 Ba at 2.81 to 2.97 Å", "O2 and O3": "1 Nb at 1.92 Å, 1 Mn at 2.20 to 2.33 Å (Nb–O–Mn 175 to 177°) and 4 Ba at 2.78 to 2.93 Å"}, "shortest_distances_of_other_pairs_Å": {"Ba–Mn": 3.5, "Ba–Nb": 3.51, "Ba–Ba": 3.97, "Mn–Nb": 3.98}, "lowest_mixture_of_other_formulas": [{"formula": "Ba3MnNb2O9", "space_group": "P-3m1", "share_of_atoms": 0.75, "formation_energy_eV_per_atom": -3.163}, {"formula": "BaMnO3", "space_group": "P6_3mc", "share_of_atoms": 0.25, "formation_energy_eV_per_atom": -2.539, "structure_is_from": "the Materials Project"}], "energy_above_that_mixture_meV_per_atom": 1}, "notes_on_the_results": {"notes": ["Through its 12 O, Ba shares faces with 6 Ba, 4 Mn and 4 Nb, and corners with 12 Ba. Through its 6 O, Mn shares faces with 8 Ba, and corners with 6 Nb. Through its 6 O, Nb shares faces with 8 Ba, and corners with 6 Mn.", "Another structure of this formula, one from the Materials Project in space group I4/mmm, lies 2 meV per atom above the crystal, which counts as a tie, and has nearly the same volume.", "In rougher runs, whose k-points may differ, another magnetic order lies only 2.8 meV per Mn above the one that is given, and has a gap in r²SCAN+U that is about 0.4 eV wider.", "Occupations of the d shells' natural orbitals, out of 1 for each spin, with U = 1.7 eV on Mn: Mn, majority 0.99 × 3, 0.98, 0.46 and minority 0.24, 0.13, 0.10, 0.07 × 2.", "The electrons with a U may settle in several states, and this is the lowest that a search found in this cell.", "The band gap is indirect, from the zone-boundary point k = (0, 0.5, 0) to Γ. The least direct gap lies at Γ. Here k is in the reciprocal axes of the conventional cell."]}, "run_times": {"relaxation_and_ground_state": ["The learned potential PET-OMat, first guess at the structure, which DFT may not use (40 atoms): 9 s on 4 vCPUs (Intel Xeon).", "r²SCAN+U single point, 9 runs (40 atoms, spin-polarised): from 35 s to 67 s (both of those: 12 k-points, light settings) on 4 vCPUs (Intel Xeon), summing to 7.7 min.", "r²SCAN+U single point, 13 runs (spin-polarised): from 8 s (40 atoms, 12 k-points, light settings) to 53 s (80 atoms, 8 k-points, light settings) on 16 vCPUs, summing to 6.3 min.", "r²SCAN+U search for the lowest filling of the orbitals, 2 runs (40 atoms, 4 k-points, spin-polarised, light settings): 38 to 83 s each on 4 vCPUs (Intel Xeon).", "r²SCAN+U relaxation (40 atoms, 16 k-points, spin-polarised, 6 steps): 42 s on 16 vCPUs (Intel Xeon).", "r²SCAN+U single point with band energies, 2 runs (40 atoms, 80 k-points, spin-polarised): 46 s (bands at 22 k-points) and 96 s (bands at 58 k-points) on 16 vCPUs.", "Together these used 3.2 vCPU-hours."]}}